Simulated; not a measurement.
{"formula": "La2RhSi3", "space_group": "Fmmm", "property": "orbital make-up of the electronic states", "method": {"name": "r²SCAN, with Löwdin's projections of the states", "program": "our DFT code", "known_error": "In our tests on 61 crystals, our DFT code and VASP agreed within 0.05 eV on a centre and 1 point on a share nine times in ten, but another choice of orbitals often changes a share by 10 to 60% of itself, and typically moves a centre by 0.1 eV, or by 0.3 for an early metal's d and 0.7 for a metal's p."}, "notes": ["Our DFT code projects the states on free atoms' orbitals, made orthogonal by Löwdin's method, and our own script averages over energy, so counts and shares are approximate.", "A shell's centre is the mean energy of the middle 80% of its filled states, over all its element's atoms, and its marks are the means around their 10% and 90% points. Its count includes its share of the bonds, so a formally empty shell has one too.", "Energies are from the Fermi level, and states are counted down to −12 eV, or −17 for La 5d and Si 3p. A shell may have gaps between its marks, so its centre is a mean and needn't be a level. Weight in a distant band can pull a mark far out, and the centre too.", "Densities of states are of both spins, and are converged to about 5%, except beside narrow peaks and in dips. Those at the Fermi level are averaged over about 0.1 eV, so beside a steep edge they take in its tail.", "The rest of the states lies in shells that aren't named, such as most elements' outer s, or in no orbital, as between the atoms. Most metals' empty p shells aren't projected on, so their neighbours' counts and shares take in part of that weight.", "The d shell of La is wide enough to take in part of the neighbours' states, so its weight in the filled states and at the Fermi level can be too high.", "The f shell of La is empty in the free atom, so its count is mixed in from other states, and its weight in the filled states and at the Fermi level depends much on the projection."], "caution": "The crystal's structure or ground state is in some doubt; see the notes after the results.", "structure": {"cell": {"a": 8.32, "b": 8.723, "c": 14.378}, "sites": [["La", "8f", 0.25, 0.25, 0.25], ["La", "8h", 0, 0.2482, 0], ["Rh", "8i", 0, 0, 0.1666], ["Si", "8i", 0, 0, 0.3335], ["Si", "16n", 0.2494, 0, 0.4165]], "relaxed_in": "r²SCAN", "starting_structure": "a calculated one from the Alexandria database"}, "values": {"filled_shells": {"La 5d": {"electrons_per_atom": 2.1, "centre_eV": -2.44, "lower_mark_eV": -7.5, "upper_mark_eV": -0.5}, "La 4f": {"electrons_per_atom": 0.2, "centre_eV": -1.69, "lower_mark_eV": -4.9, "upper_mark_eV": -0.4}, "Rh 4d": {"electrons_per_atom": 8.4, "centre_eV": -2.44, "lower_mark_eV": -4.0, "upper_mark_eV": -1.0}, "Si 3p": {"electrons_per_atom": 2.9, "centre_eV": -3.02, "lower_mark_eV": -7.1, "upper_mark_eV": -0.7}}, "states_at_the_fermi_level_per_eV_per_atom": 0.25, "mean_states_per_eV_per_atom_in_ranges_from_the_fermi_level": {"−1.5 to 0 eV": 0.7, "−0.3 to 0 eV": 0.31, "0 to 0.3 eV": 0.44, "0 to 1.5 eV": 0.4}, "shares_at_the_fermi_level_percent": {"La 5d": 47, "Si 3p": 27, "Rh 4d": 12, "La 4f": 4, "the rest": 10}, "states_at_the_fermi_level_per_eV_per_atom_of_its_element": {"La 5d": 0.35, "La 4f": 0.033, "Rh 4d": 0.18, "Si 3p": 0.13}}, "ground_state": {"method": "r²SCAN", "program": "our DFT code", "energy_above_hull_meV_per_atom": 7, "magnetic_order": "none"}, "notes_on_the_results": {"notes": ["Within 1.5 eV of the Fermi level the density of states, per eV and atom and averaged over about 0.1 eV, is highest (1.11) at −1.25 eV. It stays above half of that from −2.23 to −0.28 eV, which reaches beyond those 1.5 eV. Within 1.5 eV of the Fermi level it is lowest (0.22) at −0.05 eV.", "The remaining notes are on the crystal's structure and ground state.", "The crystal lies 7 meV per atom above another structure of this formula, one from the Materials Project in space group P6/mmm."]}, "run_times": {"this_property": ["Our DFT code, r²SCAN single point with density of states (12 atoms, 7×7×7 k-mesh, 12×12×12 k-mesh for the density of states): 29 s on 16 vCPUs (AMD EPYC)."]}}